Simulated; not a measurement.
{"fragment": "AlClI", "formula": "AlClI", "face": "γ-TiAl(110)", "about": "Part of a network of reactions for the thermal atomic layer deposition of TiAl on itself. The slab was cut from the crystal at rev-vdW-DF2's lattice (a = 2.808, c = 4.064 Å), and is 8.4 Å thick, with its lowest 57% of atoms held and Al outermost. Its indices are those of the usual four-atom cell, whose a is √2 times that one. In rev-vdW-DF2 it had the lowest surface energy, by only 1 to 3%, of 8 endings of 5 low-index faces that aren't polar, each in its smallest cell, at chemical potentials midway between those of the film's equilibria with its two neighbouring solids. In rev-vdW-DF2's tests of this slab with Cl, CO and an adatom, a finer k-mesh than the energies' moved an energy of adsorption by up to 0.02 eV (1.3%), a wider cell (where the site was the same) by 0.02 eV (1.4%), and more held layers by 0.09 eV (6.0%), where the percentages are of those energies' mean size. The film is taken to be this form of the crystal, though it may grow in another, or be amorphous. The clean slab has no moment in rev-vdW-DF2, but r²SCAN+rVV10 has a magnetic state that is 5 meV an atom lower, which isn't used.", "method": "Plane-wave PAW DFT. rev-vdW-DF2 made the structures and vibrations, from starts that learned potentials proposed, and r²SCAN+rVV10, optB88-vdW and RPBE are single points on those structures. optB88-vdW is close kin to rev-vdW-DF2, so their agreement shows little, and RPBE has no dispersion, so it binds large fragments too weakly. A star marks what is adsorbed. Each fragment is alone in its cell on a clean face, where a film that grows is crowded and rough. Energies are electronic, with no zero-point energy unless they say so. The slab is Al48Ti36, with its lowest 48 atoms held, in a cell of 1.37 nm² by 25 Å, with a dipole correction. Its k-mesh is 2×2 shifted for structures and 3×3 for energies, which are extrapolated from a Gaussian smearing of 0.2 eV. Each energy had a search for lower electronic states. rev-vdW-DF2's also tested for a magnet, and the other methods have spin only where it found one. Free molecules and solids were relaxed in rev-vdW-DF2 too, in cells and meshes of their own, and each method has one cutoff for them and the slab. Atoms count as bonded within 1.22 times the sum of their covalent radii plus 0.1 Å, and hollows of different stacking aren't told apart. Wavenumbers are with the slab held still, so by the reduced mass the stretch of a bond to one of its atoms is too low, by up to about half where that atom is much the lighter.", "search": "The learned potential PET-MAD relaxed 112 starts, which were made by docking it at random sites. It then tried 64 changes to the lowest. Another learned potential relaxed 144 more starts. DFT relaxed 4 of the proposed structures.", "known_errors": ["Against 9 binding energies of H, O and small molecules on Ru, Rh and Ir, derived from measurements, the mean absolute error was 0.33 eV (29% of the mean size) in rev-vdW-DF2, 0.49 (43%) in r²SCAN+rVV10, 0.33 (29%) in optB88-vdW and 0.29 (25%) in RPBE. In rev-vdW-DF2, all of them were too strong. RPBE's error is mostly that of NH₃ and two alkanes, which it binds too weakly or not at all. In rev-vdW-DF2, 7 differences between them of over 0.2 eV (0.61 on average) were 25% off, and 100% had the right sign. So rev-vdW-DF2 missed our pass mark (0.2 eV and 25%, with differences under 50% off and 85% right in sign). Trends between faces are barely tested. No measured case had a halogen, a precursor or a large ligand, or was on Mo or a compound.", "In all 26 whole reactions that were checked against tabulated enthalpies (of metal halides, carbonyls and RuO₄), all four methods put the way from the gaseous precursor to the film too far uphill, by a mean 1.6 to 1.9 eV a molecule (47% to 57% of the mean size). Their spread doesn't show this error, and how it's shared among the steps is unknown.", "A random 75 early fragments were searched again, about three times as hard and from another seed. In rev-vdW-DF2 that found a state over 0.1 eV lower (3% of a mean formation energy) in 6 of them, by at most 0.8 eV. The larger ones among them had had about 50 to 65 starts on PET-MAD, where later ones have 112."], "first_starts_that_became_something_else_on_PET-MAD": {"AlCl* + I*": 4, "AlI* + Cl*": 2}, "formation_energy_eV": {"reaction": "Al(solid) + HCl(g) + HI(g) → AlClI* + H2(g)", "rev-vdW-DF2": -3.56, "r²SCAN+rVV10": -3.74, "optB88-vdW": -3.73, "RPBE": -2.96, "range": "0.78 eV, 22% of their mean size (0.18 eV without RPBE)", "signs": "agree"}, "in_rev-vdW-DF2": {"bonded": "Al to 4 Al and 1 Ti; Cl to 1 Al; I to 1 Al", "bonds_to_the_slab_Å": {"Al1–Ti(s)": [2.57], "Al1–Al(s)": [2.81, 2.85, 2.87, 2.87], "Cl2–Al(s)": [2.57], "I3–Al(s)": [3.06]}, "own_bonds_Å": {"Al1–Cl2": 2.27, "Al1–I3": 2.63}, "bader_charge_e": -0.78, "bader_charges_e": {"Al1": 0.78, "Cl2": -0.86, "I3": -0.7}, "work_function_eV": {"clean": 4.29, "with_it": 4.57}, "d_band_centre_of_the_bonded_atoms_when_clean_eV": 1.13, "largest_move_of_a_slab_atom_Å": 0.15, "wavenumbers_cm-1": "23 32 60 78 116 138 168 322 374", "poses_and_their_eV_above_it_on_the_structures_mesh": [["Al to 4 Al and 1 Ti; Cl to 1 Al; I to 1 Al", 0.0], ["Al to 2 Al and 2 Ti; Cl to 2 Al and 2 Ti; I to 2 Al and 2 Ti", 1.59]], "structure_Å": "Al1 0.00 0.00 1.29; Cl2 1.48 1.16 2.56; I3 -1.55 -1.18 3.05; Ti(s) -0.01 -0.04 -1.29; Al(s) 2.09 -1.45 -0.02; Al(s) -2.16 -1.45 0.07; Al(s) 2.14 1.37 0.09; Al(s) -2.13 1.36 -0.01"}, "run_times": ["a search for a fragment's poses with the learned potential PET-MAD (87 atoms): 822 s on 16 vCPUs (Intel Xeon).", "relaxations with a learned potential, and not DFT (87 atoms): 16 s on one shared H100.", "rev-vdW-DF2 relaxation of a slab, 5 runs (84 to 87 atoms): 24 to 119 s each on 16 vCPUs (AMD EPYC, Intel Xeon).", "rev-vdW-DF2 single point on a slab, with a search for lower electronic states, 3 runs (84 to 87 atoms): 22 to 375 s each on 16 vCPUs (AMD EPYC, Intel Xeon).", "r²SCAN+rVV10 single point on a slab, with a search for lower electronic states, 2 runs (84 to 87 atoms): 85 to 132 s each on 16 vCPUs (AMD EPYC).", "optB88-vdW single point on a slab, with a search for lower electronic states, 2 runs (84 to 87 atoms): 35 to 51 s each on 16 vCPUs (AMD EPYC).", "RPBE single point on a slab, with a search for lower electronic states, 2 runs (84 to 87 atoms): 26 to 45 s each on 16 vCPUs (AMD EPYC, Intel Xeon).", "rev-vdW-DF2 force constants of an adsorbate by finite differences in the DFT code (87 atoms): 226 s on 16 vCPUs (AMD EPYC)."]}